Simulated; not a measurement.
{"formula": "Pd6Sn2P", "space_group": "P-62m", "property": "plasma frequency and Fermi velocity", "method": {"name": "r²SCAN", "program": "The DFT code and BoltzTraP2 26.3.1", "known_error": "In our tests on 28 metals, its plasma frequencies missed the measured ones by 13% in the median and were mostly too high, most of all in the magnets Fe and FeSn, at 1.7 and 2.6 times the measured."}, "notes": ["BoltzTraP2 interpolated the bands from 800 irreducible k-points. The sums over the Fermi surface are at 300 K, without spin–orbit coupling. The plasma frequency is Drude's, unscreened. All electrons are taken to have one mean free path λ, which isn't calculated. Correlations that make electrons heavier are left out."], "values": {"plasma_frequency_eV": 4.16, "rms_fermi_velocity_1e5_m_per_s": 7.62, "resistivity_times_mean_free_path_1e-16_ohm_m2": 22.4, "lowest_plasma_frequency_eV": 3.85, "highest_plasma_frequency_eV": 4.31, "resistivity_times_mean_free_path_along_best_axis_1e-16_ohm_m2": 20.4, "resistivity_times_mean_free_path_along_worst_axis_1e-16_ohm_m2": 27.9}, "structure": {"cell": {"a": 6.979, "c": 3.43}, "sites": [["Pd", "3f", 0.2453, 0, 0], ["Pd", "3g", 0.6153, 0, 0.5], ["Sn", "2c", "1/3", "2/3", 0], ["P", "1b", 0, 0, 0.5]], "relaxed_in": "r²SCAN", "starting_structure": "a calculated one from the Alexandria database"}, "ground_state": {"method": "r²SCAN", "program": "dft", "energy_above_hull_meV_per_atom": 4, "magnetic_order": "none"}, "notes_on_the_results": {"notes": ["The plasma frequency is 4.31 eV in the ab plane and 3.85 along c, with a root mean square of 4.16. On their own k-mesh, these sums have 0.18 states per eV and atom at the Fermi level.", "The resistivity times λ is 20.4 × 10⁻¹⁶ Ω m² in the ab plane and 27.9 along c, with a harmonic mean of 22.4."]}, "run_times": {"this_property": ["r²SCAN single point with band energies, 2 runs (9 atoms, 432 k-points): 26 s (bands at 64 k-points) and 39 s (bands at 140 k-points) on 4 vCPUs (AMD EPYC).", "r²SCAN single point with band energies, 5 runs (9 atoms, 432 k-points): from 15 s (bands at 294 k-points) to 36 s (bands at 320 k-points) on 16 vCPUs (AMD EPYC), summing to 1.9 min.", "BoltzTraP2, band interpolation and Boltzmann transport, 4 runs (9 atoms, 5 bands): from 8 s (64 irreducible k-points) to 12 s (800 irreducible k-points) on 4 vCPUs (AMD EPYC), summing to 38 s.", "Together these used 38 vCPU-minutes."]}}